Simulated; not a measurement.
{"formula": "Ag2ZnSiS4", "space_group": "Pmn2_1", "property": "point defect", "of": {"defect": "S vacancy", "site": ["S", "2a", 0, 0.3909, 0.8452]}, "method": {"name": "HSE06 supercell at one k-point, with the atoms held where r²SCAN left them after a search in PBEsol, and corrected for its size", "program": "VASP 6.6.1, with our DFT code for the band gap and the permittivities, and pydefect 0.10.1 for the correction", "known_error": "Seven anion vacancies' levels were 0.5 eV from measured ones on average."}, "notes": ["Only the nearest neighbours are listed, so longer bonds may be left out.", "The remaining notes are on the crystal's structure and ground state.", "r²SCAN puts Cu's and Ag's filled d levels too high, so such a compound's gap is typically 0.6 to 1.1 eV too narrow, and can close."], "caution": "Some of these results are doubtful; see the notes after them.", "values": {"host_band_gap_eV": 2.54, "stable_charges": [2, 0, -1, -2], "transition_levels": [{"charges": "+2/0", "above_valence_band_eV": 0.47, "below_conduction_band_eV": 2.07}, {"charges": "0/-1", "above_valence_band_eV": 2.27, "below_conduction_band_eV": 0.27}, {"charges": "-1/-2", "above_valence_band_eV": 2.34, "below_conduction_band_eV": 0.2}]}, "structure": {"cell": {"a": 7.321, "b": 7.045, "c": 6.444}, "sites": [["Ag", "4b", 0.2395, 0.1662, 0], ["Zn", "2a", 0, 0.3614, 0.4809], ["Si", "2a", 0, 0.6637, 0.9849], ["S", "2a", 0, 0.3909, 0.8452], ["S", "2a", 0, 0.6522, 0.3152], ["S", "4b", 0.2387, 0.8196, 0.8904]], "relaxed_in": "r²SCAN", "starting_structure": "a calculated one from the Open Quantum Materials Database"}, "ground_state": {"method": "r²SCAN", "program": "our DFT code", "energy_above_hull_meV_per_atom": 14, "magnetic_order": "none"}, "notes_on_the_results": {"notes": ["Charges from +2 to −2 were calculated, in a supercell of 48 atoms whose images lie 9.5 Å apart. There, at one mean-value k-point, away from Γ, VASP relaxed 15 defect structures with PBEsol, and then, with r²SCAN, the best at each charge that the defect held. A relaxation stops, often at its first step in the second functional, once it is predicted to gain under 4 meV more in the first or 8 meV in the second, and that gain is counted. One that runs out of steps may have up to 50 meV left. The size correction (after Kumagai and Oba) uses a static permittivity of 7.9 to 8.8 by axis. Of three sites it is on the one that is lowest at a charge of +2, by 0.10 and 0.10 eV in PBEsol. Its other charges were started only there, and on another site its levels may differ.", "VASP then ran HSE06 on five of the defect's structures and on the perfect cell, with the atoms held. Those are the states that were stable in r²SCAN or might become so, and the hybrid hasn't tested any other charge. The valence-band top is the perfect cell's highest level, moved by r²SCAN's step from its k-point to the true top, and the gap of 2.5 eV is HSE06's by our DFT code.", "As the Fermi level rises through the gap, the defect's charge goes from +2 to 0, then −1, then −2. (+2/0) lies 0.47 eV above the valence-band top and 2.07 eV below the conduction-band bottom. It takes more than one electron at once (negative U), and there the charge +1 lies 0.62 eV higher. (0/−1) lies 2.27 eV above the valence-band top and 0.27 eV below the conduction-band bottom. (−1/−2) lies 2.34 eV above the valence-band top and 0.20 eV below the conduction-band bottom.", "Counting from the valence-band top, the study from r²SCAN's energies, in the same gap, has (+2/0) at 0.41 eV; (0/−1) at 2.14 eV; (−1/−2) at 2.29 eV.", "At a charge of +2, its nearest Si (at first 2.12 Å away) moves about 0.75 Å outwards, its nearest Zn (at first 2.36 Å away) moves about 0.75 Å outwards, and its 2 nearest Ag (at first 2.56 Å away) move about 0.65 Å outwards. At a charge of 0, one Ag atom nearby moves 1.1 Å towards the site, and then has 2 S at 2.51 to 2.73 Å, 1 Si at 2.58 Å and 1 Ag at 2.67 Å, while one other Ag atom moves 1.1 Å towards the site. At a charge of −1, with one unpaired electron and 63% of the atoms' spin on one Zn, one Si and two Ag, one Ag atom nearby moves 1.6 Å towards the site, and then has 1 Si at 2.46 Å, 1 S at 2.51 Å, 1 Zn at 2.63 Å and 1 Ag at 2.66 Å. At a charge of −2, one Ag atom nearby moves 1.5 Å towards the site, and then has 1 Si at 2.44 Å, 1 Zn at 2.53 Å, 1 S at 2.57 Å and 1 Ag at 2.70 Å.", "That near the conduction-band bottom, and at so high a charge, (−1/−2) may not lie in the gap at all, given the error of the correction for the cell's size.", "The charge −1 is stable by only 0.03 eV, which is within this method's error, so it may not be stable at all. HSE06 often makes so wide a gap too narrow, by a few tenths of an eV or, in the widest, by over 2 eV, so levels may lie further from one edge or both than is given, and one just inside the true gap may be missed.", "The remaining notes are on the crystal's structure and ground state.", "The crystal lies 14 meV per atom above another structure of this formula, one from the Materials Project in space group Pc."]}, "run_times": {"this_property": ["Our DFT code, r²SCAN single point (16 atoms, 36 k-points): 12 s on 4 vCPUs (AMD EPYC).", "Our DFT code, HSE06 single point (16 atoms, 36 k-points): 84 s on 16 vCPUs (AMD EPYC).", "Our DFT code, r²SCAN single point with band energies (16 atoms, 54 k-points, bands at 4 k-points): 16 s on 4 vCPUs (AMD EPYC).", "Our DFT code, r²SCAN DFPT Γ-point phonons, permittivity and Born charges with their ground state (16 atoms, 48 k-points, 150-point k-mesh for the density and further k-points of its own for the field's response): 2.2 min on 16 vCPUs (AMD EPYC).", "pydefect, finite-size charge corrections, 20 runs: 2 to 3 s each on 4 vCPUs (AMD EPYC), summing to 44 s.", "Its runs, timed or not, include those on the perfect crystal, and the semilocal search for the defect's structures."]}}